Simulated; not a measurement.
{"formula": "Cs5NpSe6", "space_group": "C2/m", "property": "electric field gradients and quadrupole couplings", "method": {"name": "r²SCAN+rVV10", "program": "dft", "known_error": "In our tests on 74 crystals, none a known magnet or with a U, 83 quadrupole couplings lay typically 10% from the measured ones, but small ones can be far off, and in four salts with nearly degenerate d orbitals Fe's Mössbauer splittings were mostly 1.6 to 3 times too large."}, "notes": ["The gradients are for atoms at rest. Vzz is the tensor's principal value of largest size. A coupling is the size of eQVzz/h, for the isotope's tabulated quadrupole moment Q (Stone, IAEA, INDC(NDS)-0833, 2021). A site's number counts its element's sites in the structure's order.", "Spin–orbit coupling is left out, which can move the gradients at and beside Np. In our tests it moved some heavy elements' by next to nothing, and Bi's in Bi₂Se₃ by over half.", "The gradients are those of the magnetic state, whose order, uneven filling of the orbitals or slight distortion can give a site a gradient or an asymmetry that the structure's symmetry forbids. Where it makes a site's atoms differ, the largest is given. An NQR line leaves out the hyperfine field of that order, which would split it.", "The remaining notes are on the crystal's structure and ground state.", "A partly filled 5f shell has several states in r²SCAN, and a calculation can end in one that is up to 0.1 eV per atom above the lowest, with another gap and another ranking of the magnetic orders.", "The ground state's moments on neptunium are the spins alone, without the orbital moments that spin–orbit coupling brings. The real moments on neptunium, and their order, may be quite different, or they may vanish.", "r²SCAN+rVV10 can give a metal moments that are too large, or that the real one lacks, and can choose the wrong order."], "caution": "Some of these results are doubtful; see the notes after them.", "structure": {"cell": {"a": 8.661, "b": 14.542, "c": 8.166, "beta": 110.18}, "sites": [["Cs", "2a", 0, 0, 0], ["Cs", "4g", 0, 0.3126, 0], ["Cs", "4h", 0, 0.1613, 0.5], ["Np", "2d", 0, 0.5, 0.5], ["Se", "4i", 0.3221, 0, 0.7133], ["Se", "8j", 0.1964, 0.3681, 0.6992]], "relaxed_in": "r²SCAN+rVV10", "starting_structure": "a calculated one from the Alexandria database"}, "values": {"sites": {"Cs1": {"Vzz_1e21_V_per_m2": -16.1, "asymmetry": 0.41, "Vzz_axis": "at 34° to its shortest bond (to Se)", "isotope": "133Cs", "quadrupole_coupling_size_MHz": 1.34, "highest_NQR_line_MHz": 0.282}, "Cs2": {"Vzz_1e21_V_per_m2": -5.63, "asymmetry": 0.7, "Vzz_axis": "at 26° to its shortest bond (to Se)", "isotope": "133Cs", "quadrupole_coupling_size_MHz": 0.467, "highest_NQR_line_MHz": 0.095}, "Cs3": {"Vzz_1e21_V_per_m2": 9.46, "asymmetry": 0.41, "Vzz_axis": "at 62° to its shortest bond (to Se)", "isotope": "133Cs", "quadrupole_coupling_size_MHz": 0.785, "highest_NQR_line_MHz": 0.165}, "Np": {"Vzz_1e21_V_per_m2": null}, "Se1": {"Vzz_1e21_V_per_m2": -6.01, "asymmetry": 0.73}, "Se2": {"Vzz_1e21_V_per_m2": -3.69, "asymmetry": 0.21}}}, "ground_state": {"method": "r²SCAN+rVV10", "program": "dft", "energy_above_hull_meV_per_atom": 117, "magnetic_order": "antiferromagnetic", "kind_of_order_is_decided_in_this_method": false}, "notes_on_the_results": {"notes": ["In 10²¹ V/m², Vzz comes out as −1.79 (asymmetry 0.07) at Np. That isn't given as a value, since the f shell may be partly filled, and this calculation can't be relied on for which of its orbitals are filled.", "At Se1 and Se2, a coarser mesh of k-points may change the gradient by up to a quarter, or by 0.04 × 10²¹ V/m² where it is small.", "The remaining notes are on the crystal's structure and ground state.", "The magnetic order is undecided, since a last start reached a state below the one that is given, and no other orders were tried there.", "The magnetic order is in doubt, since the runs that ranked the orders may have filled the orbitals differently.", "Relaxed from the opposed order's symmetrised structure and larger moments, the crystal reaches a state with parallel spins that lies 8.9 meV per Np below the state that is given.", "The ground state's Fermi level lies about 0.2 eV below a gap of about 0.7 eV, with 2 holes between them for every 24 atoms. r²SCAN puts the filled 5f levels of neptunium too high and the empty ones too low, which can close a gap."]}, "run_times": {"this_property": ["r²SCAN+rVV10 single point with electric field gradients, 2 runs (24 atoms, spin-polarised): 2.5 min (100 k-points) and 5.6 min (224 k-points) on 16 vCPUs (Intel Xeon)."]}}